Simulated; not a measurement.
{"formula": "Pd2AsO4", "space_group": "P-1", "property": "electric field gradients and quadrupole couplings", "method": {"name": "r²SCAN", "program": "dft", "known_error": "In our tests on 74 crystals, none a known magnet or with a U, 83 quadrupole couplings lay typically 10% from the measured ones, but small ones can be far off, and in four salts with nearly degenerate d orbitals Fe's Mössbauer splittings were mostly 1.6 to 3 times too large."}, "notes": ["The gradients are for atoms at rest. Vzz is the tensor's principal value of largest size. A coupling is the size of eQVzz/h, for the isotope's tabulated quadrupole moment Q (Stone, IAEA, INDC(NDS)-0833, 2021). A site's number counts its element's sites in the structure's order.", "The gradients are those of the magnetic state, whose order, uneven filling of the orbitals or slight distortion can give a site a gradient or an asymmetry that the structure's symmetry forbids. Where it makes a site's atoms differ, the largest is given. An NQR line leaves out the hyperfine field of that order, which would split it.", "The remaining notes are on the crystal's structure and ground state.", "Without a U, r²SCAN can turn an insulating oxide or halide with moments into a metal.", "r²SCAN can give a metal moments that are too large, or that the real one lacks, and can choose the wrong order."], "caution": "Some of these results are doubtful; see the notes after them.", "values": {"sites": {"Pd1": {"Vzz_1e21_V_per_m2": null}, "Pd2": {"Vzz_1e21_V_per_m2": null}, "Pd3": {"Vzz_1e21_V_per_m2": null}, "Pd4": {"Vzz_1e21_V_per_m2": null}, "As": {"Vzz_1e21_V_per_m2": -26.4, "asymmetry": 0.36, "Vzz_axis": "at 55° to its shortest bond (to O)", "isotope": "75As", "quadrupole_coupling_size_MHz": 199, "highest_NQR_line_MHz": 102}, "O1": {"Vzz_1e21_V_per_m2": 7.93, "asymmetry": 0.98, "isotope": "17O", "quadrupole_coupling_size_MHz": 4.91, "highest_NQR_line_MHz": 1.3}, "O2": {"Vzz_1e21_V_per_m2": -9.51, "asymmetry": 0.09, "isotope": "17O", "quadrupole_coupling_size_MHz": 5.89, "highest_NQR_line_MHz": 1.76}, "O3": {"Vzz_1e21_V_per_m2": -10.7, "asymmetry": 0.36, "isotope": "17O", "quadrupole_coupling_size_MHz": 6.64, "highest_NQR_line_MHz": 1.95}, "O4": {"Vzz_1e21_V_per_m2": -7.96, "asymmetry": 0.35, "isotope": "17O", "quadrupole_coupling_size_MHz": 4.92, "highest_NQR_line_MHz": 1.44}}}, "structure": {"cell": {"a": 5.491, "b": 6.173, "c": 6.673, "alpha": 115.12, "beta": 98.34, "gamma": 108.93}, "sites": [["Pd", "1a", 0, 0, 0], ["Pd", "1b", 0, 0, 0.5], ["Pd", "1c", 0, 0.5, 0], ["Pd", "1e", 0.5, 0.5, 0], ["As", "2i", 0.3388, 0.6803, 0.6888], ["O", "2i", 0.0377, 0.6383, 0.7728], ["O", "2i", 0.1223, 0.8869, 0.2245], ["O", "2i", 0.3273, 0.3627, 0.6542], ["O", "2i", 0.4016, 0.1729, 0.02]], "relaxed_in": "r²SCAN", "starting_structure": "a guess, made by putting other elements into another crystal's structure, and relaxing or resizing it with learned potentials"}, "ground_state": {"method": "r²SCAN", "program": "dft", "energy_above_hull_meV_per_atom": 135, "magnetic_order": "ferromagnetic", "kind_of_order_is_decided_in_this_method": false}, "notes_on_the_results": {"notes": ["In 10²¹ V/m², Vzz comes out as +2.3 (asymmetry 0.73) at Pd1, −10.9 (asymmetry 0.06) at Pd2, −4.6 (asymmetry 0.38) at Pd3 and +6.14 (asymmetry 0.79) at Pd4. That isn't given as a value, since it's what is left of large parts that cancel, on which our codes have disagreed.", "By Löwdin's projections, As's p orbital along the axis of Vzz holds 0.93 electrons, and the two across it 0.57 each on average. These counts move charge from anions to cations, so they compare only between sites with like neighbours, and to about 0.03 electron. In our tests such counts followed large changes of a gradient, but not always those of about 10%.", "At O1, O2, O3 and O4, a coarser mesh of k-points may change the gradient by up to a quarter, or by 0.04 × 10²¹ V/m² where it is small.", "Where the asymmetry is near 1, Vzz's sign and axis say little.", "The remaining notes are on the crystal's structure and ground state.", "The magnetic order is undecided, since the lowest states are too close to rank with confidence."]}, "run_times": {"this_property": ["r²SCAN single point with electric field gradients, 2 runs (14 atoms, spin-polarised): 74 s (504 k-points) and 2.8 min (1,080 k-points) on 16 vCPUs (AMD EPYC).", "r²SCAN single point (14 atoms, 720 k-points, spin-polarised): 2.4 min on 16 vCPUs (AMD EPYC).", "Together these used 1.7 vCPU-hours."]}}